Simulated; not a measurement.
{"formula": "SrEu2Al2Ge4", "space_group": "C2/m", "property": "orbital make-up of the electronic states", "method": {"name": "r²SCAN, with Löwdin's projections of the states", "program": "our DFT code", "known_error": "In our tests on 61 crystals, our DFT code and VASP agreed within 0.05 eV on a centre and 1 point on a share nine times in ten, but another choice of orbitals often changes a share by 10 to 60% of itself, and typically moves a centre by 0.1 eV, or by 0.3 for an early metal's d and 0.7 for a metal's p."}, "notes": ["Our DFT code projects the states on free atoms' orbitals, made orthogonal by Löwdin's method, and our own script averages over energy, so counts and shares are approximate.", "A shell's centre is the mean energy of the middle 80% of its filled states, over all its element's atoms, and its marks are the means around their 10% and 90% points. Its count includes its share of the bonds, so a formally empty shell has one too.", "Energies are from the Fermi level, and states are counted down to −12 eV, or −17 for Eu 5d, Al 3p, Ge 4s and Ge 4p. A shell may have gaps between its marks, so its centre is a mean and needn't be a level. Weight in a distant band can pull a mark far out, and the centre too.", "Densities of states are of both spins, and are converged to about 5%, except beside narrow peaks and in dips. Those at the Fermi level are averaged over about 0.1 eV, so beside a steep edge they take in its tail.", "The rest of the states lies in shells that aren't named, such as most elements' outer s, or in no orbital, as between the atoms. Most metals' empty p shells aren't projected on, so their neighbours' counts and shares take in part of that weight.", "The empty d shell of Sr is projected on for the shares, and not for the counts.", "The d shells of Sr and Eu are wide enough to take in part of the neighbours' states, so their weight in the filled states and at the Fermi level can be too high.", "These states are calculated without spin–orbit coupling, which would split Eu 4f.", "The remaining notes are on the crystal's structure and ground state.", "r²SCAN puts Eu's filled 4f levels too high, which narrows the gap of a compound of divalent Eu or closes it, and its volume can be 5% too small.", "r²SCAN can choose the wrong magnetic order in a metal."], "caution": "The crystal's structure or ground state is in some doubt; see the notes after the results.", "structure": {"cell": {"a": 12.319, "b": 4.17, "c": 8.771, "beta": 110.62}, "sites": [["Sr", "2a", 0, 0, 0], ["Eu", "4i", 0.3931, 0, 0.3145], ["Al", "4i", 0.2964, 0, 0.6489], ["Ge", "4i", 0.1027, 0, 0.3928], ["Ge", "4i", 0.287, 0, 0.9446]], "relaxed_in": "r²SCAN", "starting_structure": "a calculated one from the Open Quantum Materials Database"}, "values": {"filled_shells": {"Eu 5d": {"electrons_per_atom": 1.7, "centre_eV": -3.22, "lower_mark_eV": -9.1, "upper_mark_eV": -0.6}, "Eu 4f": {"electrons_per_atom": 6.9, "centre_eV": -0.32, "lower_mark_eV": -0.5, "upper_mark_eV": -0.2}, "Al 3p": {"electrons_per_atom": 1.9, "centre_eV": -4.3, "lower_mark_eV": -9.5, "upper_mark_eV": -1.4}, "Ge 4s": {"electrons_per_atom": 1.3, "centre_eV": -8.67, "lower_mark_eV": -10.6, "upper_mark_eV": -4.1}, "Ge 4p": {"electrons_per_atom": 3.1, "centre_eV": -2.7, "lower_mark_eV": -5.9, "upper_mark_eV": -0.9}}, "states_at_the_fermi_level_per_eV_per_atom": 0.15, "mean_states_per_eV_per_atom_in_ranges_from_the_fermi_level": {"−1.5 to 0 eV": 1.38, "−0.3 to 0 eV": 2.39, "0 to 0.3 eV": 0.1, "0 to 1.5 eV": 0.38}, "shares_at_the_fermi_level_percent": {"Eu 4f": 61, "Ge 4p": 18, "Eu 5d": 12, "Sr 4d": 3, "Al 3p": 2, "Ge 4s": 1, "the rest": 3}, "states_at_the_fermi_level_per_eV_per_atom_of_its_element": {"Sr 4d": 0.04, "Eu 5d": 0.081, "Eu 4f": 0.41, "Al 3p": 0.013, "Ge 4s": 0.003, "Ge 4p": 0.059}}, "ground_state": {"method": "r²SCAN", "program": "our DFT code", "energy_above_hull_meV_per_atom": 0, "magnetic_order": "ferromagnetic", "kind_of_order_is_decided_in_this_method": false}, "notes_on_the_results": {"notes": ["Within 1.5 eV of the Fermi level the density of states, per eV and atom and averaged over about 0.1 eV, is highest (5.70) at −0.30 eV. It stays above half of that from −0.42 to −0.18 eV. Within 1.5 eV of the Fermi level it is lowest (0.090) at +0.10 eV.", "The remaining notes are on the crystal's structure and ground state.", "The magnetic order is undecided, since the lowest states are too close to rank with confidence."]}, "run_times": {"this_property": ["Our DFT code, r²SCAN single point with density of states, 2 runs (9 atoms, 405 k-points, 2,312-point k-mesh for the density of states, spin-polarised): 3.3 to 4.0 min each on 16 vCPUs (Intel Xeon).", "Of these, the runs added for the analysis of the shells (methods run: r²SCAN) used 64 vCPU-minutes.", "Of these, the runs added for the analysis of the Fermi level (methods run: r²SCAN) used 53 vCPU-minutes.", "A calculation may also rest on runs that weren't added for it."]}}